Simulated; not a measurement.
{"formula": "Ba2TeI2", "space_group": "P-3m1", "property": "spin–orbit splittings at the band edges", "method": {"name": "r²SCAN with spin–orbit coupling", "program": "dft", "known_error": "In our tests on 11 semiconductors with no atom heavier than tellurium, r²SCAN's split-off energies were typically 5% under the measured ones (in Carrier and Wei, arXiv:cond-mat/0403409), while its gaps are usually too narrow, and its spin splittings have had only one test against measurement (Sakano et al., arXiv:1205.3005)."}, "notes": ["The bands, and so the gap, were made self-consistent with spin–orbit coupling, with no atom moved.", "The crystal has an inversion, which with time reversal keeps every level twofold, so no band's spins are split.", "The remaining notes are on the crystal's structure and ground state.", "The gap in r²SCAN+rVV10 is typically 20 to 30% too narrow, by our tests.", "With spin–orbit coupling a gap in r²SCAN+rVV10 is usually too narrow, so it needn't be nearer the real one than the gap without."], "structure": {"cell": {"a": 5.068, "c": 10.635}, "sites": [["Ba", "2d", "1/3", "2/3", 0.1873], ["Te", "1a", 0, 0, 0], ["I", "2d", "1/3", "2/3", 0.6451]], "relaxed_in": "r²SCAN+rVV10", "starting_structure": "a calculated one from the Alexandria database"}, "values": {"r²SCAN_gap_without_the_coupling_eV": 2.89, "r²SCAN_gap_with_the_coupling_eV": 2.65, "valence_top_at": "Γ", "conduction_bottom_at": "M", "valence_split_off_energy_eV": 0.79, "valence_spin_splitting_meV": 0, "valence_spin_splitting_coefficient_α_eV_Å": 0, "conduction_spin_splitting_meV": 0, "conduction_spin_splitting_coefficient_α_eV_Å": 0}, "ground_state": {"method": "r²SCAN+rVV10", "program": "dft", "energy_above_hull_meV_per_atom": 61, "magnetic_order": "none"}, "notes_on_the_results": {"notes": ["Without the coupling, the valence edge at Γ has three levels within 70 meV. With it, the second pair of levels there lies 57 meV lower than the first, and the third 824 meV lower. That fits one threefold level which the crystal field has split, with a split-off energy of 793 meV, though the levels' orbitals weren't examined.", "Without the coupling, the conduction edge isn't a threefold level that lies clear of the other bands, so it gets no split-off energy.", "The remaining notes are on the crystal's structure and ground state.", "The crystal's relaxation began in space group C2/m with 5 atoms in the primitive cell, and ended within 0.03 Å of the higher symmetry of space group P-3m1."]}, "run_times": {"this_property": ["r²SCAN single point, 2 runs (5 atoms): 8 s (42 k-points) and 24 s (180 k-points) on 4 vCPUs (Intel Xeon).", "r²SCAN single point with band energies, 2 runs (5 atoms, 42 k-points): 29 s (bands at 90 k-points) and 35 s (bands at 33 k-points) on 4 vCPUs (Intel Xeon).", "r²SCAN+SOC single point with band energies (5 atoms, 42 k-points, with a search for the band edges over many further k-points): 10 s on 16 vCPUs (AMD EPYC).", "Together these used 9.1 vCPU-minutes."]}}